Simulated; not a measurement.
{"formula": "Cu2CdGeTeSe3", "space_group": "Cm", "property": "point defect", "of": {"defect": "N on Te's site"}, "method": {"name": "DD-RSH-CAM supercell at one k-point, with the atoms held where r²SCAN+rVV10 left them after a search in PBEsol, and corrected for its size", "program": "VASP 6.6.1, with our DFT code for the band gap and the permittivities, and pydefect 0.10.1 for the correction", "known_error": "Four deep acceptors' levels were 0.4 to 1.2 eV deeper than measured."}, "notes": ["Those differ slightly, which adds to the error of any difference between the runs, and can by itself fail a check.", "Charges from +1 to −1 were calculated, in a supercell of 48 atoms whose images lie 10.8 Å apart. There, at one mean-value k-point, away from Γ, VASP relaxed eight defect structures with PBEsol, and then, with r²SCAN+rVV10, the best at each charge that the defect held. A relaxation stops, often at its first step in the second functional, once it is predicted to gain under 4 meV more in the first or 8 meV in the second, and that gain is counted. One that runs out of steps may have up to 50 meV left. The size correction (after Kumagai and Oba) uses a static permittivity of 12.7 to 13.5 by axis, from our DFT code's perturbation theory with r²SCAN. That functional gives this crystal a direct gap of only 0.16 eV, so the permittivity is a rough one, from a coarse k-mesh that avoids the points of high symmetry.", "Only the nearest neighbours are listed, so longer bonds may be left out.", "A shallow level's depth isn't the hybrid's own, since the model takes its mass and permittivity from the study in r²SCAN.", "The remaining notes are on the crystal's structure and ground state.", "The ground state's two gaps alone don't show whether spin–orbit coupling has inverted the bands.", "r²SCAN+rVV10 puts Cu's and Ag's filled d levels too high, so such a compound's gap is typically 0.6 to 1.1 eV too narrow, and can close."], "caution": "Some of these results are doubtful; see the notes after them.", "structure": {"cell": {"a": 8.29, "b": 8.259, "c": 6.937, "beta": 125.91}, "sites": [["Cu", "4b", 0, 0.2365, 0], ["Cd", "2a", 0.4921, 0, 0.4749], ["Ge", "2a", 0.978, 0, 0.4824], ["Te", "2a", 0.3632, 0, 0.7678], ["Se", "2a", 0.8868, 0, 0.7536], ["Se", "4b", 0.3545, 0.2704, 0.2157]], "relaxed_in": "r²SCAN+rVV10", "starting_structure": "a calculated one from the Open Quantum Materials Database"}, "values": {"host_band_gap_eV": 1.06, "stable_charges": [0, -1], "transition_levels": [{"charges": "0/-1", "above_valence_band_eV": 0.04, "below_conduction_band_eV": 1.02, "kind": "shallow acceptor"}]}, "ground_state": {"method": "r²SCAN+rVV10", "program": "our DFT code", "energy_above_hull_meV_per_atom": 17, "magnetic_order": "none"}, "notes_on_the_results": {"notes": ["VASP then ran DD-RSH-CAM on two of the defect's structures and on the perfect cell, with the atoms held. Those are the states that were stable in r²SCAN or might become so, and the hybrid hasn't tested any other charge. The valence-band top is the perfect cell's highest level, moved by r²SCAN's step from its k-point to the true top, and the gap of 1.1 eV is DD-RSH-CAM's by our DFT code. These values leave out spin–orbit coupling, which narrows the ground state's gap by 0.07 eV. DD-RSH-CAM's share of exact exchange falls from 100% at short range to 8% at long range, which is the inverse of the crystal's electronic permittivity, and is half way between at 0.4 Å. In our tests DD-RSH-CAM gives Cu₂O its measured gap, but makes those of CuCl, CuBr and CuI 0.5 to 0.8 eV too wide.", "As the Fermi level rises through the gap, the defect's charge goes from 0 to −1. (0/−1) is shallow: no deeper state of its hole was found, and a hydrogen-like model with a calculated band mass of 0.51 free-electron masses binds it by roughly 0.041 eV. No positive state was found to be stable in the gap.", "Counting from the valence-band top, the study from r²SCAN+rVV10's energies, in HSE06's gap of 0.8 eV, has (0/−1) shallow, about 0.041 eV from the valence-band top by a hydrogen-like model.", "At a charge of −1, it has 1 Ge at 1.85 Å, 2 Cu at 1.95 Å and 1 Cd at 2.24 Å, where Te had 2 Cu at 2.54 Å, 1 Ge at 2.59 Å and 1 Cd at 2.80 Å, and lies 0.3 Å off the site, and 2 Cu atoms have moved 0.8 Å towards the defect's site.", "In DD-RSH-CAM some of the charge is in a band at a charge of 0, so that state is left out.", "At a charge of −1, DD-RSH-CAM leaves a force of 1.3 eV/Å, net of any in the perfect cell, on an atom, so that state might gain up to some tenths of an eV by relaxing.", "These further numbers aren't settled. A state at a charge of 0 isn't counted, since some of the charge is in a band. If it is counted, then by DD-RSH-CAM's own states, at 0 and −1, (0/−1) lies 0.10 eV above the valence-band top. The energy of so spread a hole depends on the cell. At its one k-point, the perfect crystal's highest filled level lies 0.10 eV below the valence-band top, and the hole gains up to 0.14 eV by exchange with itself."]}, "run_times": {"this_property": ["Our DFT code, r²SCAN DFPT permittivity and Born charges with their ground state (8 atoms, 200 k-points, 847-point k-mesh for the density and further k-points of its own for the field's response): 3.9 min on 16 vCPUs (AMD EPYC).", "Our DFT code, RPA@r²SCAN dielectric matrix at one q-point with its ground state (8 atoms, 4 k-points, 802 empty bands, 150 eV screening cutoff): 40 s on 16 vCPUs (AMD EPYC).", "Our DFT code, DD-RSH-CAM single point (8 atoms, 75 k-points): 2.6 min on 16 vCPUs (AMD EPYC).", "Our DFT code, DD-RSH-CAM's screened stand-in single point with band energies (8 atoms, 75 k-points, bands at 3 k-points): 2.3 min on 16 vCPUs (AMD EPYC).", "Our DFT code, r²SCAN single point, 2 runs (8 atoms): 12 s (60 k-points) and 26 s (200 k-points) on 4 vCPUs (AMD EPYC).", "Our DFT code, r²SCAN single point with band energies (8 atoms, 128 k-points, bands at 172 k-points): 19 s on 16 vCPUs (AMD EPYC).", "Our DFT code, r²SCAN single point with band energies (8 atoms, 128 k-points, bands at 15 k-points): 20 s on 4 vCPUs (AMD EPYC).", "Our DFT code, HSE06 single point with band energies, 2 runs (8 atoms, 75 k-points): 2.6 min (bands at 5 k-points) and 2.8 min (bands at 3 k-points) on 16 vCPUs (AMD EPYC).", "Our DFT code, HSE06 single point (8 atoms, 75 k-points): 73 s on 16 vCPUs (AMD EPYC).", "Our DFT code, r²SCAN single point with band energies (8 atoms, 100 k-points, bands at 4 k-points): 16 s on 4 vCPUs (AMD EPYC).", "Our DFT code, r²SCAN DFPT permittivity and Born charges with their ground state (8 atoms, 45 k-points): 3.2 min on 16 vCPUs (AMD EPYC).", "Our DFT code, r²SCAN DFPT Γ-point phonons with their ground state (8 atoms, 45 k-points): 16 min on 16 vCPUs (AMD EPYC).", "pydefect, finite-size charge corrections, 8 runs: 2 to 3 s each on 4 vCPUs (AMD EPYC), summing to 17 s.", "Its runs, timed or not, include those on the perfect crystal, and the semilocal search for the defect's structures."]}}